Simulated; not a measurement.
{"formula": "Ba4Mn3O10", "space_group": "Cmce", "property": "effective masses", "method": {"name": "r²SCAN+U without spin–orbit coupling or phonons, as the bare bands' conductivity masses, averaged over each edge's carriers at 300 K", "program": "The DFT code and BoltzTraP2 26.3.1"}, "notes": ["A carrier's mass is the harmonic mean over directions.", "The distance to the next band is the least at one k-point, among the states within 0.1 eV of the edge.", "The moments are held in their order, which a real crystal may have lost at 300 K. Another order, even of nearly the same energy, can halve or double a heavy mass.", "Values are capped at 50 mₑ. A heavier mass is only rough, and the interpolation's noise can make it far too light.", "These masses can depend strongly on the U, and with the same U two codes differed by a quarter in one of our tests. Real carriers in such a crystal may hop as small polarons, which are left out.", "Coordinates of k are in the reciprocal axes of the conventional cell.", "The remaining notes are on the crystal's structure and ground state.", "In our tests on oxides, the gap in r²SCAN with a U missed measured ones by 0.5 eV on average, and was about as often too wide as too narrow.", "r²SCAN+U can choose the wrong magnetic order, or give one to a crystal that really has none."], "caution": "Some of these results are doubtful; see the notes after them.", "structure": {"cell": {"a": 5.692, "b": 13.131, "c": 12.782}, "sites": [["Ba", "8f", 0, 0.0385, 0.3587], ["Ba", "8f", 0, 0.2442, 0.111], ["Mn", "4a", 0, 0, 0], ["Mn", "8f", 0, 0.1239, 0.8472], ["O", "8e", 0.25, 0.383, 0.25], ["O", "8f", 0, 0.0331, 0.1447], ["O", "8f", 0, 0.2384, 0.3535], ["O", "16g", 0.2193, 0.1027, 0.9619]], "relaxed_in": "r²SCAN+U (U = 1.7 eV on Mn)", "starting_structure": "a calculated one from the Materials Project"}, "values": {"electron_mass_mₑ": 18, "electron_masses_by_direction_mₑ": {"along a": 10, "along c": 16, "along b": "over 50"}, "electron_density_of_states_mass_mₑ": 18, "effective_density_of_conduction_states_at_300_K_per_cm3": 1.9e+21, "conduction_bottom_at": "zone-boundary point k = (0, 0, 0.5)", "distance_to_the_next_conduction_band_of_its_spin_eV": 0.0, "hole_mass_mₑ": 8.9, "hole_masses_by_direction_mₑ": {"along a": 3.6, "along c": 34, "along b": 34}, "hole_density_of_states_mass_mₑ": 11, "effective_density_of_valence_states_at_300_K_per_cm3": 9.1e+20, "valence_top_at": "Γ", "distance_to_the_next_valence_band_of_its_spin_eV": 0.0}, "ground_state": {"method": "r²SCAN+U", "program": "dft", "energy_above_hull_meV_per_atom": 0, "magnetic_order": "antiferromagnetic"}, "notes_on_the_results": {"notes": ["Electrons, whose edge lies at the zone-boundary point k = (0, 0, 0.5): 10.2 mₑ along a, 15.6 along c and 710 along b, with a harmonic mean of 18.3. Their density-of-states mass, with all bands and valleys, is 17.6 mₑ. At the edge's own wavevector, the next band of its spin lies 0.05 eV higher. Among the states within 0.1 eV of the edge, that vertical distance falls to zero.", "The valence band comes within 0.02 eV of its top at the zone-boundary point k = (0, 0, 0.5) too.", "HSE06 puts the valence top near k = (0.33, 0, 0), so the holes' masses may differ from these.", "The remaining notes are on the crystal's structure and ground state.", "In rougher runs, whose k-points may differ, another magnetic order has nearly the lowest one's energy, and a gap in r²SCAN+U that is about 0.3 eV narrower."], "on_the_method": {"known_error": "We have no test on magnets or on bands as narrow as its electrons' and holes', whose masses depend strongly on the functional and the U, and whose real carriers often hop as small polarons."}}, "run_times": {"this_property": ["r²SCAN+U single point with band energies, 8 runs (34 atoms, 80 k-points, spin-polarised): from 35 s (bands at 2 k-points) to 2.8 min (bands at 274 k-points) on 16 vCPUs (AMD EPYC), summing to 12 min.", "BoltzTraP2, band interpolation and Boltzmann transport (34 atoms, 34 bands, 381 irreducible k-points): 13 s on 4 vCPUs (AMD EPYC).", "Together these used 3.3 vCPU-hours."]}}